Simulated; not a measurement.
{"material": "amorphous Ta₀.₉Al₀.₁O₁.₇₅N₀.₄₄ on Si", "family": "amorphous insulators on silicon, germanium and other cubic channels", "design": {"channel": "Si", "host": "Ta", "guest": "Al", "share": 0.1, "nitrogen": 0.2}, "what": "band alignment of amorphous Ta₀.₉Al₀.₁O₁.₇₅N₀.₄₄ and Si(001), as the mean of 10 stacks", "method": "A stack is periodic, with two abrupt interfaces on Si(001), and has no native oxide, interlayer, hydrogen or fixed charge. The insulator has just enough extra anions to take the electrons of the faces' cut bonds. The insulator was melted and quenched between the faces by the learned potential PET-MAD, with every mass set to 25 u, under restraints that keep the channel whole, its back bonds free of anions, the anions apart and the film unpolarised. Then r²SCAN relaxed it for up to about eight steps at one k-point, with the channel's inner planes held, and lined up the two sides by the potentials at their atoms. The insulator's edges are medians over 6 cells of the glass alone, which PET-MAD quenched and r²SCAN relaxed. They are from PBE0 with 1/ε∞ of exact exchange, in one snapshot of PET-MAD's zero-point and 300 K vibrations. The channel's edges are HSE06's at r²SCAN's lattice, with the valence edge raised as spin–orbit coupling raises r²SCAN's. The code is our DFT code, but for the channel's lattice and spin–orbit shift and the glass's ε∞, which are VASP's. The optical permittivity is from r²SCAN in VASP.", "check_against_measurements": {"summary": "This method failed its check, against internal photoemission from one group on 12 channels and photoemission from seven groups on silicon. Between channels, a change in the insulator's conduction edge over the channel's valence edge was 0.68 eV off (root mean square), where 0.5 was allowed and predicting no change gives 0.70. A change of insulator was 0.69 eV off for electrons, against 0.64, and 0.87 for holes, against 0.92. Without silica, both were about twice as far off as predicting no change. Against internal photoemission, the conduction edges of insulators other than silica lay 0.5 eV too low on silicon, on average, and 0.5 eV too high on germanium. Barriers for holes were 0.7 eV too high on average, and Al₂O₃'s and HfO₂'s on silicon 0.9 to 2.3 eV too high. Nine of the alloy channels weren't compared, SiGe among them. The channel's gap, which the barrier for electrons subtracts, is unchecked, as are the density, the permittivity and the bonds.", "properties": {}}, "caveats": ["The potential feels no long-range field, and it sets where the ions near the interface end up, and so the interface's dipole. Melting eight pairs again in r²SCAN moved their mean barriers by up to 0.7 eV, and the standard errors leave that out.", "A stack has a gap if r²SCAN gives it over 0.3 eV at its one k-point. The others are averaged in, and the mean is unsound if they are the majority.", "By our own rule, a cell is partly crystallised if its cations' strongest Bragg peak is over half a perfect crystal's. Glassy ones have 0.15 to 0.4 of it, and some lie between.", "The hybrid's gaps of these glasses can miss those of real films by about 2 eV either way. Silica's is 9.9 eV against a measured 8.9 (Afanas'ev and Stesmans, 2000)."], "against_photoemission": "This very pair wasn't compared. In the check's Ta₂O₅ on Si, the barrier for holes is 0.53 eV above one group's measured value. Nitrogen moves the valence edge, and this design may miss by another amount.", "percent_of_stacks_with_a_gap": 80.0, "channel_gap_ev": 1.117, "values": {"electron_barrier_ev": 0.437, "hole_barrier_ev": 2.794, "insulator_gap_ev": 4.348, "density_g_cm3": 7.158, "optical_permittivity": 4.51}, "standard_errors_of_sampling": {"electron_barrier_ev": 0.115, "hole_barrier_ev": 0.118, "insulator_gap_ev": 0.046, "density_g_cm3": 0.105, "optical_permittivity": 0.057}, "standard_deviation_between_stacks_ev": 0.324, "with_the_glass_edges_from": {"r2scan": {"electron_barrier_ev": -0.069, "hole_barrier_ev": 2.137}, "hse06": {"electron_barrier_ev": 0.269, "hole_barrier_ev": 2.64}, "dielectric_dependent_pbe0_at_rest": {"electron_barrier_ev": 0.556, "hole_barrier_ev": 2.893}}, "partly_crystallised_but_counted_with_the_rest": {"stacks": "0 of 10", "cells_of_the_glass": "0 of 6"}, "definitions": "The barrier for holes is the channel's valence edge less the insulator's, and that for electrons is the insulator's conduction edge less the channel's. By our own rule, the glass's valence edge passes over one filled level for every 20 anions, which in oxides usually puts it 0.2 to 0.7 eV under the highest, and with nitrogen can put it further. Its conduction edge passes over up to as many empty levels that are spread over fewer than ten atoms.", "run_times": ["r²SCAN and HSE06 on the channel's crystal in our DFT code (8 atoms): 26 s on 16 vCPUs (Intel Xeon).", "melt, quench and vibrations of the glass with PET-MAD, 6 runs (102 atoms): 2,300 to 2,448 s each on 4 vCPUs (AMD EPYC).", "r²SCAN relaxation of the glass in our DFT code, 6 runs (102 atoms): 252 to 1,337 s each on 16 vCPUs (AMD EPYC, Intel Xeon).", "levels of the glass in our DFT code, once with HSE06 and twice with dielectric-dependent PBE0, 6 runs (102 atoms): 304 to 1,390 s each on 16 vCPUs (AMD EPYC, Intel Xeon).", "melt and quench of the insulator on the channel with PET-MAD, 10 runs (220 atoms): 478 to 1,344 s each on 16 vCPUs (AMD EPYC, Intel Xeon).", "r²SCAN relaxation of the stack in our DFT code, 10 runs (220 atoms): 142 to 582 s each on 16 vCPUs (AMD EPYC, Intel Xeon)."]}